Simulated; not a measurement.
{"material": "amorphous Al₀.₆Ti₀.₄O₁.₇ on InGaAs₂", "family": "amorphous insulators on silicon, germanium and other cubic channels", "design": {"channel": "InGaAs2", "host": "Al", "guest": "Ti", "share": 0.4, "nitrogen": 0}, "what": "one periodic stack of amorphous Al₀.₆Ti₀.₄O₁.₇ and InGaAs₂(001), with two interfaces", "formula": "Al36Ga24In24Ti24As40O114", "method": "A stack is periodic, with two abrupt interfaces on InGaAs₂(001), and has no native oxide, interlayer, hydrogen or fixed charge. Both of the channel's faces end in Ga and In. The insulator has just enough extra anions to take the electrons of the faces' cut bonds. The channel is an unstrained, ordered cell of eight atoms, and not a random alloy. The insulator was melted and quenched between the faces by the learned potential PET-MAD, with every mass set to 25 u, under restraints that keep the channel whole, its back bonds free of anions, the anions apart and the film unpolarised. Then r²SCAN relaxed it for up to about eight steps at one k-point, with the channel's inner planes held, and lined up the two sides by the potentials at their atoms. The insulator's edges are medians over 6 cells of the glass alone, which PET-MAD quenched and r²SCAN relaxed. They are from PBE0 with 1/ε∞ of exact exchange, in one snapshot of PET-MAD's zero-point and 300 K vibrations. The channel's edges are HSE06's at r²SCAN's lattice, with the valence edge raised as spin–orbit coupling raises r²SCAN's. The code is our DFT code, but for the channel's lattice and spin–orbit shift and the glass's ε∞, which are VASP's.", "check_against_measurements": {"summary": "This method failed its check, against internal photoemission from one group on 12 channels and photoemission from seven groups on silicon. Between channels, a change in the insulator's conduction edge over the channel's valence edge was 0.68 eV off (root mean square), where 0.5 was allowed and predicting no change gives 0.70. A change of insulator was 0.69 eV off for electrons, against 0.64, and 0.87 for holes, against 0.92. Without silica, both were about twice as far off as predicting no change. Against internal photoemission, the conduction edges of insulators other than silica lay 0.5 eV too low on silicon, on average, and 0.5 eV too high on germanium. Barriers for holes were 0.7 eV too high on average, and Al₂O₃'s and HfO₂'s on silicon 0.9 to 2.3 eV too high. Nine of the alloy channels weren't compared, SiGe among them. The channel's gap, which the barrier for electrons subtracts, is unchecked, as are the density, the permittivity and the bonds.", "properties": {}}, "caveats": ["The potential feels no long-range field, and it sets where the ions near the interface end up, and so the interface's dipole. Melting eight pairs again in r²SCAN moved their mean barriers by up to 0.7 eV, and the standard errors leave that out.", "A stack has a gap if r²SCAN gives it over 0.3 eV at its one k-point. The others are averaged in, and the mean is unsound if they are the majority.", "By our own rule, a cell is partly crystallised if its cations' strongest Bragg peak is over half a perfect crystal's. Glassy ones have 0.15 to 0.4 of it, and some lie between.", "The hybrid's gaps of these glasses can miss those of real films by about 2 eV either way. Silica's is 9.9 eV against a measured 8.9 (Afanas'ev and Stesmans, 2000)."], "against_photoemission": "This very pair wasn't compared. In the check's Al₂O₃ on InGaAs₂, the insulator's conduction edge over the channel's valence edge is 0.27 eV below one group's measured value, and the barrier for holes is 1.33 eV above what follows from that group's gap of the insulator. This design may miss by another amount.", "this_stack": {"electron_barrier_ev": 2.328, "hole_barrier_ev": 3.003, "r2scan_gap_at_one_k_point_ev": 1.385}, "mean_of_all_stacks": {"electron_barrier_ev": 2.024, "hole_barrier_ev": 3.308, "percent_with_a_gap": 100.0}, "partly_crystallised": false, "strongest_bragg_peak_of_the_cations": 0.215, "mean_atom_of_the_channel_faces": {"bonds_to_insulator_anions": 2.25, "bonds_to_insulator_cations": 0.312, "bonds_along_the_face": 0.0, "share_with_under_four_bonds": 0.0}, "largest_force_left_ev_angstrom": 0.166, "quench_ps": 14.1, "structure_from_learned_potential": {"lattice_angstrom": [[11.782, 0.0, 0.0], [0.0, 11.782, 0.0], [0.0, 0.0, 33.545]], "sites_fractional": [["Ga", 0.0095, 0.0076, 0.4257], ["In", 0.1945, 0.2192, 0.448], ["Ga", 0.9888, 0.4993, 0.4332], ["In", 0.2736, 0.7913, 0.4429], ["Ga", 0.497, 0.022, 0.4315], ["In", 0.774, 0.2775, 0.4238], ["Ga", 0.5502, 0.54, 0.4389], ["In", 0.7748, 0.7731, 0.4459], ["As", 0.1193, 0.3745, 0.3965], ["As", 0.3727, 0.1502, 0.3963], ["As", 0.1236, 0.8677, 0.3915], ["As", 0.3939, 0.6374, 0.4023], ["As", 0.6123, 0.3892, 0.3921], ["As", 0.8907, 0.1315, 0.3861], ["As", 0.6231, 0.8813, 0.3986], ["As", 0.8862, 0.6419, 0.3944], ["Ga", 0.0102, 0.2587, 0.3483], ["In", 0.2571, 0.0081, 0.3519], ["Ga", 0.0036, 0.7499, 0.3493], ["In", 0.2592, 0.5047, 0.3546], ["Ga", 0.4961, 0.2552, 0.351], ["In", 0.7481, 0.9983, 0.3502], ["Ga", 0.5066, 0.7558, 0.3532], ["In", 0.7562, 0.5112, 0.3506], ["As", 0.1151, 0.125, 0.3073], ["As", 0.385, 0.375, 0.3073], ["As", 0.1151, 0.625, 0.3073], ["As", 0.385, 0.875, 0.3073], ["As", 0.6151, 0.125, 0.3073], ["As", 0.885, 0.375, 0.3073], ["As", 0.6151, 0.625, 0.3073], ["As", 0.885, 0.875, 0.3073], ["Ga", 0.0, 0.0, 0.2634], ["In", 0.25, 0.25, 0.2634], ["Ga", 0.0, 0.5, 0.2634], ["In", 0.25, 0.75, 0.2634], ["Ga", 0.5, 0.0, 0.2634], ["In", 0.75, 0.25, 0.2634], ["Ga", 0.5, 0.5, 0.2634], ["In", 0.75, 0.75, 0.2634], ["As", 0.1151, 0.375, 0.2195], ["As", 0.385, 0.125, 0.2195], ["As", 0.1151, 0.875, 0.2195], ["As", 0.385, 0.625, 0.2195], ["As", 0.6151, 0.375, 0.2195], ["As", 0.885, 0.125, 0.2195], ["As", 0.6151, 0.875, 0.2195], ["As", 0.885, 0.625, 0.2195], ["Ga", 0.0, 0.25, 0.1756], ["In", 0.25, 0.0, 0.1756], ["Ga", 0.0, 0.75, 0.1756], ["In", 0.25, 0.5, 0.1756], ["Ga", 0.5, 0.25, 0.1756], ["In", 0.75, 0.0, 0.1756], ["Ga", 0.5, 0.75, 0.1756], ["In", 0.75, 0.5, 0.1756], ["As", 0.1151, 0.125, 0.1317], ["As", 0.385, 0.375, 0.1317], ["As", 0.1151, 0.625, 0.1317], ["As", 0.385, 0.875, 0.1317], ["As", 0.6151, 0.125, 0.1317], ["As", 0.885, 0.375, 0.1317], ["As", 0.6151, 0.625, 0.1317], ["As", 0.885, 0.875, 0.1317], ["Ga", 0.0028, 0.9981, 0.0905], ["In", 0.2547, 0.2454, 0.087], ["Ga", 0.9998, 0.5016, 0.0915], ["In", 0.2572, 0.7445, 0.085], ["Ga", 0.5038, 0.9994, 0.0865], ["In", 0.7482, 0.2445, 0.0868], ["Ga", 0.4999, 0.5013, 0.0872], ["In", 0.7489, 0.7473, 0.0868], ["As", 0.1147, 0.3828, 0.0496], ["As", 0.3824, 0.1134, 0.0415], ["As", 0.1265, 0.8906, 0.0479], ["As", 0.3853, 0.6124, 0.038], ["As", 0.6094, 0.3727, 0.0446], ["As", 0.887, 0.11, 0.0441], ["As", 0.6203, 0.8714, 0.0385], ["As", 0.8936, 0.6213, 0.0449], ["Ga", 0.0034, 0.2522, 0.0095], ["In", 0.2429, 0.0047, 0.9896], ["Ga", 0.0274, 0.7478, 0.0092], ["In", 0.2222, 0.4993, 0.9943], ["Ga", 0.4637, 0.2679, 0.002], ["In", 0.8017, 0.946, 0.9975], ["Ga", 0.4747, 0.7697, 0.9979], ["In", 0.7831, 0.4648, 0.0071], ["Al", 0.0271, 0.3019, 0.7099], ["O", 0.2561, 0.697, 0.8343], ["O", 0.4183, 0.4566, 0.5775], ["Ti", 0.7967, 0.7633, 0.5732], ["O", 0.1969, 0.5232, 0.7802], ["Al", 0.8779, 0.3119, 0.9293], ["Al", 0.1081, 0.4067, 0.8918], ["Al", 0.9079, 0.1651, 0.6331], ["Al", 0.3932, 0.6131, 0.7016], ["O", 0.9518, 0.7695, 0.5852], ["Al", 0.3332, 0.2121, 0.7485], ["O", 0.6094, 0.3249, 0.7318], ["O", 0.9435, 0.1778, 0.9228], ["O", 0.0148, 0.0348, 0.7458], ["Al", 0.1486, 0.2376, 0.6267], ["Ti", 0.3293, 0.7428, 0.7905], ["Al", 0.3683, 0.3453, 0.6062], ["O", 0.1119, 0.0742, 0.4567], ["O", 0.5459, 0.0884, 0.8981], ["O", 0.7421, 0.0494, 0.9474], ["O", 0.95, 0.4024, 0.8961], ["O", 0.8071, 0.9237, 0.5763], ["O", 0.4845, 0.4828, 0.7094], ["O", 0.829, 0.0785, 0.7899], ["Ti", 0.8617, 0.0615, 0.9086], ["Ti", 0.3166, 0.2091, 0.5398], ["Al", 0.0888, 0.7738, 0.6884], ["O", 0.0854, 0.6979, 0.6451], ["O", 0.7833, 0.4822, 0.5232], ["Ti", 0.8714, 0.9481, 0.5092], ["O", 0.5607, 0.0996, 0.4712], ["Al", 0.5766, 0.2118, 0.7648], ["Ti", 0.5983, 0.5453, 0.8383], ["Ti", 0.9431, 0.0013, 0.7003], ["Ti", 0.9726, 0.9292, 0.5914], ["O", 0.5209, 0.0885, 0.6498], ["O", 0.8941, 0.2536, 0.8297], ["O", 0.9405, 0.1993, 0.6836], ["Al", 0.9197, 0.397, 0.8424], ["O", 0.4959, 0.6673, 0.6628], ["O", 0.1232, 0.1771, 0.9826], ["O", 0.7271, 0.7385, 0.6174], ["O", 0.3385, 0.0659, 0.5258], ["O", 0.314, 0.7016, 0.915], ["O", 0.8746, 0.7037, 0.7642], ["O", 0.5766, 0.3083, 0.6397], ["O", 0.8947, 0.9402, 0.4559], ["O", 0.3105, 0.1154, 0.9405], ["O", 0.2393, 0.2801, 0.8135], ["Ti", 0.8161, 0.7942, 0.7277], ["O", 0.9572, 0.019, 0.6376], ["Al", 0.2786, 0.6908, 0.5397], ["O", 0.5049, 0.879, 0.5227], ["Al", 0.6242, 0.0006, 0.8641], ["Al", 0.6522, 0.159, 0.504], ["Al", 0.6756, 0.5659, 0.5083], ["Ti", 0.5699, 0.1829, 0.606], ["Ti", 0.6156, 0.8167, 0.8128], ["O", 0.7594, 0.0548, 0.5182], ["O", 0.4302, 0.6562, 0.538], ["O", 0.3983, 0.9675, 0.7139], ["Ti", 0.2203, 0.9613, 0.6374], ["O", 0.3038, 0.7417, 0.6776], ["Al", 0.5216, 0.9494, 0.6245], ["O", 0.9528, 0.844, 0.6962], ["Al", 0.7951, 0.5951, 0.7857], ["O", 0.7246, 0.2721, 0.4829], ["O", 0.6483, 0.2276, 0.8089], ["O", 0.1461, 0.4012, 0.9472], ["Ti", 0.406, 0.4749, 0.5256], ["O", 0.5823, 0.8958, 0.6699], ["O", 0.9332, 0.8293, 0.9721], ["O", 0.2573, 0.537, 0.6967], ["O", 0.23, 0.2977, 0.5874], ["Al", 0.2383, 0.7714, 0.9547], ["O", 0.2569, 0.8709, 0.7756], ["Al", 0.3921, 0.0631, 0.9003], ["O", 0.6277, 0.9854, 0.8126], ["Al", 0.1126, 0.729, 0.5967], ["O", 0.8046, 0.9786, 0.7193], ["Ti", 0.1429, 0.3873, 0.7843], ["Ti", 0.505, 0.3314, 0.6874], ["O", 0.7028, 0.4928, 0.954], ["O", 0.6842, 0.6691, 0.8185], ["O", 0.9275, 0.2666, 0.5243], ["O", 0.8871, 0.3937, 0.4526], ["O", 0.3266, 0.3263, 0.9829], ["O", 0.6056, 0.8522, 0.8713], ["O", 0.609, 0.0804, 0.7388], ["Al", 0.3819, 0.2671, 0.8314], ["O", 0.1595, 0.9192, 0.6865], ["O", 0.0815, 0.7308, 0.9022], ["O", 0.0603, 0.442, 0.7285], ["O", 0.3368, 0.1409, 0.8591], ["O", 0.6723, 0.6263, 0.4592], ["Al", 0.2486, 0.3921, 0.6913], ["O", 0.3393, 0.8421, 0.9856], ["O", 0.6381, 0.4454, 0.8767], ["O", 0.6699, 0.6799, 0.5433], ["Al", 0.5278, 0.0236, 0.6981], ["O", 0.2159, 0.5179, 0.8864], ["O", 0.114, 0.706, 0.7319], ["Ti", 0.2186, 0.2543, 0.95], ["O", 0.3861, 0.6625, 0.7503], ["O", 0.5398, 0.4972, 0.4948], ["Ti", 0.6113, 0.4058, 0.9276], ["Al", 0.7154, 0.001, 0.7655], ["Ti", 0.2594, 0.9599, 0.7331], ["O", 0.2107, 0.1072, 0.6345], ["O", 0.1663, 0.2628, 0.8934], ["O", 0.5381, 0.4781, 0.7972], ["Al", 0.6439, 0.1604, 0.9316], ["O", 0.4609, 0.4713, 0.9332], ["O", 0.0813, 0.1011, 0.8291], ["O", 0.8185, 0.8026, 0.5092], ["O", 0.1238, 0.674, 0.5473], ["Al", 0.3751, 0.9329, 0.5056], ["O", 0.0323, 0.258, 0.7611], ["Al", 0.7292, 0.0615, 0.5715], ["O", 0.2408, 0.1001, 0.7499], ["Al", 0.1127, 0.5521, 0.5175], ["Al", 0.6263, 0.7513, 0.6591], ["O", 0.4711, 0.7956, 0.8082], ["O", 0.4385, 0.2233, 0.7861], ["Ti", 0.5346, 0.7582, 0.5513], ["O", 0.1503, 0.6732, 0.9825], ["Al", 0.8337, 0.3621, 0.5016], ["O", 0.6981, 0.8493, 0.7651], ["Al", 0.7715, 0.1755, 0.8255], ["O", 0.7529, 0.0834, 0.8685], ["O", 0.733, 0.2773, 0.9189], ["O", 0.3955, 0.915, 0.8969], ["O", 0.522, 0.8013, 0.6036], ["O", 0.2672, 0.5465, 0.514], ["O", 0.5279, 0.7594, 0.9458], ["O", 0.1331, 0.3156, 0.6703], ["O", 0.7278, 0.7217, 0.6952], ["O", 0.0629, 0.5757, 0.4708], ["O", 0.5524, 0.2547, 0.9564], ["Al", 0.0247, 0.8453, 0.9276], ["O", 0.8351, 0.4974, 0.8214], ["O", 0.3805, 0.934, 0.4531], ["Ti", 0.4681, 0.7812, 0.8987], ["O", 0.1291, 0.8897, 0.5999], ["O", 0.2563, 0.3335, 0.7388], ["O", 0.1738, 0.2371, 0.5137], ["O", 0.2771, 0.7139, 0.5935], ["O", 0.367, 0.9204, 0.6273], ["O", 0.9408, 0.9391, 0.9008], ["O", 0.7771, 0.1487, 0.6108], ["O", 0.6359, 0.1963, 0.5547], ["O", 0.9913, 0.9885, 0.5424], ["O", 0.1545, 0.8968, 0.948], ["O", 0.0161, 0.2304, 0.6022], ["O", 0.4064, 0.3842, 0.8614], ["O", 0.7158, 0.5392, 0.7481], ["O", 0.2802, 0.8108, 0.5064], ["Al", 0.5921, 0.4699, 0.7479], ["Al", 0.1474, 0.568, 0.7326], ["Ti", 0.9864, 0.1315, 0.789], ["O", 0.4821, 0.6216, 0.8681], ["Ti", 0.0563, 0.2918, 0.5481], ["Ti", 0.3822, 0.5088, 0.8899], ["O", 0.8957, 0.3403, 0.9809], ["O", 0.0691, 0.4078, 0.8349], ["O", 0.4364, 0.2078, 0.7096], ["O", 0.358, 0.3618, 0.657], ["Al", 0.1969, 0.6693, 0.8799], ["O", 0.0611, 0.4396, 0.5452], ["Al", 0.1885, 0.1815, 0.8501], ["O", 0.4254, 0.2176, 0.586], ["O", 0.3835, 0.322, 0.5115], ["O", 0.5954, 0.0162, 0.5869], ["Ti", 0.3781, 0.7521, 0.6341]]}, "structure_after_r2scan": {"lattice_angstrom": [[11.782, 0.0, 0.0], [0.0, 11.782, 0.0], [0.0, 0.0, 33.545]], "sites_fractional": [["Ga", 0.0055, 0.0032, 0.4283], ["In", 0.1909, 0.215, 0.4492], ["Ga", 0.9813, 0.4954, 0.4341], ["In", 0.2668, 0.7883, 0.4434], ["Ga", 0.4917, 0.0141, 0.4321], ["In", 0.7667, 0.2752, 0.4244], ["Ga", 0.5446, 0.5405, 0.4408], ["In", 0.7743, 0.7702, 0.4484], ["As", 0.1146, 0.3713, 0.3979], ["As", 0.3696, 0.1475, 0.3973], ["As", 0.1188, 0.8657, 0.392], ["As", 0.3903, 0.6368, 0.4027], ["As", 0.6059, 0.3886, 0.3931], ["As", 0.8869, 0.1285, 0.3883], ["As", 0.621, 0.876, 0.3997], ["As", 0.8824, 0.6402, 0.3952], ["Ga", 0.0063, 0.255, 0.3493], ["In", 0.2542, 0.0054, 0.3524], ["Ga", 0.0003, 0.7476, 0.3495], ["In", 0.2557, 0.5016, 0.3556], ["Ga", 0.4933, 0.2519, 0.3514], ["In", 0.7455, 0.9955, 0.351], ["Ga", 0.5053, 0.754, 0.3535], ["In", 0.7526, 0.5081, 0.3514], ["As", 0.1151, 0.125, 0.3073], ["As", 0.385, 0.375, 0.3073], ["As", 0.1151, 0.625, 0.3073], ["As", 0.385, 0.875, 0.3073], ["As", 0.6151, 0.125, 0.3073], ["As", 0.885, 0.375, 0.3073], ["As", 0.6151, 0.625, 0.3073], ["As", 0.885, 0.875, 0.3073], ["Ga", 0.0, 0.0, 0.2634], ["In", 0.25, 0.25, 0.2634], ["Ga", 0.0, 0.5, 0.2634], ["In", 0.25, 0.75, 0.2634], ["Ga", 0.5, 0.0, 0.2634], ["In", 0.75, 0.25, 0.2634], ["Ga", 0.5, 0.5, 0.2634], ["In", 0.75, 0.75, 0.2634], ["As", 0.1151, 0.375, 0.2195], ["As", 0.385, 0.125, 0.2195], ["As", 0.1151, 0.875, 0.2195], ["As", 0.385, 0.625, 0.2195], ["As", 0.6151, 0.375, 0.2195], ["As", 0.885, 0.125, 0.2195], ["As", 0.6151, 0.875, 0.2195], ["As", 0.885, 0.625, 0.2195], ["Ga", 0.0, 0.25, 0.1756], ["In", 0.25, 0.0, 0.1756], ["Ga", 0.0, 0.75, 0.1756], ["In", 0.25, 0.5, 0.1756], ["Ga", 0.5, 0.25, 0.1756], ["In", 0.75, 0.0, 0.1756], ["Ga", 0.5, 0.75, 0.1756], ["In", 0.75, 0.5, 0.1756], ["As", 0.1151, 0.125, 0.1317], ["As", 0.385, 0.375, 0.1317], ["As", 0.1151, 0.625, 0.1317], ["As", 0.385, 0.875, 0.1317], ["As", 0.6151, 0.125, 0.1317], ["As", 0.885, 0.375, 0.1317], ["As", 0.6151, 0.625, 0.1317], ["As", 0.885, 0.875, 0.1317], ["Ga", 0.0022, 0.9982, 0.09], ["In", 0.2561, 0.2437, 0.0869], ["Ga", 0.9999, 0.5008, 0.091], ["In", 0.258, 0.7436, 0.0853], ["Ga", 0.5038, 0.9995, 0.0861], ["In", 0.7484, 0.2437, 0.0866], ["Ga", 0.5004, 0.5005, 0.0869], ["In", 0.7482, 0.7479, 0.0865], ["As", 0.1134, 0.3791, 0.0495], ["As", 0.3825, 0.112, 0.0407], ["As", 0.1256, 0.888, 0.048], ["As", 0.3833, 0.6097, 0.0378], ["As", 0.6086, 0.3706, 0.0437], ["As", 0.8847, 0.1078, 0.0433], ["As", 0.6195, 0.8714, 0.0376], ["As", 0.8915, 0.619, 0.0444], ["Ga", 0.002, 0.2487, 0.009], ["In", 0.24, 0.0016, 0.9897], ["Ga", 0.0255, 0.7447, 0.0095], ["In", 0.2193, 0.4952, 0.9943], ["Ga", 0.4639, 0.267, 0.0005], ["In", 0.8011, 0.9436, 0.9963], ["Ga", 0.4724, 0.7675, 0.9978], ["In", 0.7822, 0.4617, 0.0061], ["Al", 0.01, 0.3123, 0.7088], ["O", 0.2473, 0.7014, 0.8335], ["O", 0.4006, 0.454, 0.5789], ["Ti", 0.7864, 0.7661, 0.5767], ["O", 0.1946, 0.5194, 0.7811], ["Al", 0.8765, 0.3068, 0.9286], ["Al", 0.1078, 0.4008, 0.8916], ["Al", 0.8881, 0.1693, 0.6364], ["Al", 0.3981, 0.587, 0.7055], ["O", 0.9401, 0.7682, 0.5899], ["Al", 0.3245, 0.2093, 0.7517], ["O", 0.6007, 0.3008, 0.7308], ["O", 0.9427, 0.1729, 0.9232], ["O", 0.022, 0.0172, 0.7467], ["Al", 0.1329, 0.2276, 0.6286], ["Ti", 0.3204, 0.7436, 0.7893], ["Al", 0.3533, 0.3398, 0.6066], ["O", 0.1109, 0.0689, 0.4583], ["O", 0.5451, 0.081, 0.8972], ["O", 0.7414, 0.0464, 0.9461], ["O", 0.9504, 0.3951, 0.8953], ["O", 0.8025, 0.9248, 0.5786], ["O", 0.4883, 0.4658, 0.7097], ["O", 0.8238, 0.0726, 0.7856], ["Ti", 0.8608, 0.0582, 0.9071], ["Ti", 0.3042, 0.2067, 0.5402], ["Al", 0.0904, 0.758, 0.685], ["O", 0.07, 0.665, 0.6458], ["O", 0.7711, 0.4784, 0.5253], ["Ti", 0.8702, 0.9432, 0.513], ["O", 0.5581, 0.0887, 0.4718], ["Al", 0.569, 0.1917, 0.7653], ["Ti", 0.5812, 0.536, 0.8364], ["Ti", 0.944, 0.9645, 0.6984], ["Ti", 0.9721, 0.9268, 0.5965], ["O", 0.4941, 0.0874, 0.6481], ["O", 0.8887, 0.2463, 0.8283], ["O", 0.913, 0.2312, 0.6826], ["Al", 0.9216, 0.3874, 0.8417], ["O", 0.4612, 0.6657, 0.6659], ["O", 0.1231, 0.1739, 0.9826], ["O", 0.7118, 0.7493, 0.6206], ["O", 0.3283, 0.0658, 0.5248], ["O", 0.3096, 0.6972, 0.9148], ["O", 0.8607, 0.6909, 0.7608], ["O", 0.5719, 0.2987, 0.6419], ["O", 0.8959, 0.9299, 0.4594], ["O", 0.3111, 0.1111, 0.9404], ["O", 0.2416, 0.2784, 0.8128], ["Ti", 0.7954, 0.7759, 0.7244], ["O", 0.9367, 0.0207, 0.6435], ["Al", 0.2634, 0.6876, 0.5402], ["O", 0.4899, 0.8775, 0.5281], ["Al", 0.6232, 0.9915, 0.8633], ["Al", 0.6481, 0.1518, 0.5039], ["Al", 0.6654, 0.5655, 0.5107], ["Ti", 0.5609, 0.1758, 0.6054], ["Ti", 0.6097, 0.8053, 0.8124], ["O", 0.7567, 0.0512, 0.5198], ["O", 0.417, 0.6541, 0.5402], ["O", 0.324, 0.9826, 0.6994], ["Ti", 0.2296, 0.9577, 0.6516], ["O", 0.2511, 0.7805, 0.6697], ["Al", 0.5016, 0.9471, 0.6247], ["O", 0.9349, 0.8126, 0.692], ["Al", 0.7922, 0.5798, 0.7853], ["O", 0.7156, 0.2685, 0.4835], ["O", 0.643, 0.215, 0.8083], ["O", 0.1462, 0.3971, 0.9464], ["Ti", 0.3922, 0.4735, 0.5267], ["O", 0.5384, 0.8945, 0.6736], ["O", 0.9321, 0.827, 0.9726], ["O", 0.2568, 0.5338, 0.6969], ["O", 0.2175, 0.2863, 0.5898], ["Al", 0.2358, 0.7679, 0.9549], ["O", 0.2544, 0.8763, 0.7745], ["Al", 0.3904, 0.0591, 0.8996], ["O", 0.6263, 0.9734, 0.812], ["Al", 0.0961, 0.7202, 0.5996], ["O", 0.8021, 0.9559, 0.7195], ["Ti", 0.1406, 0.3832, 0.7835], ["Ti", 0.4953, 0.3118, 0.687], ["O", 0.7055, 0.4856, 0.9518], ["O", 0.6738, 0.6524, 0.8162], ["O", 0.9154, 0.2643, 0.5255], ["O", 0.8768, 0.3922, 0.4535], ["O", 0.3261, 0.3244, 0.9818], ["O", 0.6027, 0.8425, 0.8705], ["O", 0.5864, 0.0589, 0.7387], ["Al", 0.3826, 0.2648, 0.832], ["O", 0.1119, 0.9198, 0.6904], ["O", 0.0777, 0.7254, 0.9027], ["O", 0.0582, 0.4445, 0.7298], ["O", 0.335, 0.1382, 0.8588], ["O", 0.6658, 0.6271, 0.4619], ["Al", 0.239, 0.388, 0.691], ["O", 0.3373, 0.8392, 0.9855], ["O", 0.6393, 0.4445, 0.8741], ["O", 0.6584, 0.6787, 0.5463], ["Al", 0.4789, 0.0324, 0.698], ["O", 0.2129, 0.5147, 0.8855], ["O", 0.1137, 0.7062, 0.7321], ["Ti", 0.2191, 0.2494, 0.9495], ["O", 0.3751, 0.6587, 0.7495], ["O", 0.5286, 0.4988, 0.4967], ["Ti", 0.6124, 0.4018, 0.9253], ["Al", 0.7068, 0.9867, 0.7626], ["Ti", 0.1989, 0.9703, 0.7386], ["O", 0.1898, 0.0974, 0.64], ["O", 0.1674, 0.2581, 0.8929], ["O", 0.5284, 0.4628, 0.7948], ["Al", 0.6423, 0.1561, 0.9301], ["O", 0.4632, 0.4698, 0.9335], ["O", 0.076, 0.1021, 0.8275], ["O", 0.8121, 0.7995, 0.5129], ["O", 0.108, 0.6725, 0.5489], ["Al", 0.3639, 0.9296, 0.5069], ["O", 0.028, 0.2534, 0.7586], ["Al", 0.722, 0.057, 0.5728], ["O", 0.2296, 0.1023, 0.7593], ["Al", 0.0973, 0.5483, 0.5203], ["Al", 0.5943, 0.7538, 0.6589], ["O", 0.4631, 0.789, 0.8081], ["O", 0.4351, 0.2176, 0.7868], ["Ti", 0.5218, 0.7534, 0.5544], ["O", 0.1491, 0.6699, 0.9833], ["Al", 0.8228, 0.3605, 0.5024], ["O", 0.6878, 0.8355, 0.7648], ["Al", 0.7689, 0.1648, 0.8231], ["O", 0.7521, 0.0736, 0.8664], ["O", 0.7321, 0.272, 0.9167], ["O", 0.3925, 0.911, 0.896], ["O", 0.5096, 0.791, 0.6083], ["O", 0.2525, 0.5448, 0.5156], ["O", 0.5233, 0.755, 0.9451], ["O", 0.1231, 0.3133, 0.6711], ["O", 0.689, 0.7102, 0.6961], ["O", 0.0462, 0.5713, 0.4737], ["O", 0.5524, 0.2523, 0.9547], ["Al", 0.0219, 0.8409, 0.9278], ["O", 0.8522, 0.4971, 0.821], ["O", 0.3769, 0.9262, 0.4546], ["Ti", 0.4635, 0.7766, 0.8981], ["O", 0.114, 0.8778, 0.6107], ["O", 0.2563, 0.3324, 0.7385], ["O", 0.161, 0.2349, 0.5156], ["O", 0.2626, 0.7019, 0.5942], ["O", 0.3512, 0.916, 0.6195], ["O", 0.9386, 0.9345, 0.9009], ["O", 0.7602, 0.1477, 0.6124], ["O", 0.6244, 0.1868, 0.5544], ["O", 0.9912, 0.9802, 0.5464], ["O", 0.1519, 0.8927, 0.9479], ["O", 0.0019, 0.2202, 0.6034], ["O", 0.4091, 0.3818, 0.8622], ["O", 0.7225, 0.5056, 0.7492], ["O", 0.2684, 0.8081, 0.5075], ["Al", 0.5953, 0.4444, 0.7479], ["Al", 0.1469, 0.5682, 0.7337], ["Ti", 0.9829, 0.1262, 0.7861], ["O", 0.4716, 0.617, 0.8672], ["Ti", 0.043, 0.2871, 0.5503], ["Ti", 0.3786, 0.505, 0.8915], ["O", 0.8947, 0.3373, 0.98], ["O", 0.0715, 0.3945, 0.8347], ["O", 0.4226, 0.1836, 0.7114], ["O", 0.3512, 0.3507, 0.6583], ["Al", 0.1924, 0.666, 0.8794], ["O", 0.0512, 0.4354, 0.5492], ["Al", 0.1863, 0.1798, 0.8486], ["O", 0.4177, 0.2186, 0.5853], ["O", 0.3676, 0.3229, 0.5117], ["O", 0.5891, 0.0098, 0.5898], ["Ti", 0.3535, 0.7524, 0.6339]]}, "definitions": "The barrier for holes is the channel's valence edge less the insulator's, and that for electrons is the insulator's conduction edge less the channel's. By our own rule, the glass's valence edge passes over one filled level for every 20 anions, which in oxides usually puts it 0.2 to 0.7 eV under the highest, and with nitrogen can put it further. Its conduction edge passes over up to as many empty levels that are spread over fewer than ten atoms.", "run_times": ["r²SCAN and HSE06 on the channel's crystal in our DFT code (8 atoms): 279 s on 16 vCPUs (AMD EPYC).", "melt, quench and vibrations of the glass with PET-MAD, 6 runs (116 atoms): 2,642 to 3,675 s each on 4 vCPUs (AMD EPYC).", "r²SCAN relaxation of the glass in our DFT code, 6 runs (116 atoms): 158 to 396 s each on 16 vCPUs (AMD EPYC, Intel Xeon).", "levels of the glass in our DFT code, once with HSE06 and twice with dielectric-dependent PBE0, 6 runs (116 atoms): 231 to 496 s each on 16 vCPUs (AMD EPYC, Intel Xeon).", "melt and quench of the insulator on the channel with PET-MAD, 10 runs (262 atoms): 639 to 1,589 s each on 16 vCPUs (AMD EPYC, Intel Xeon).", "r²SCAN relaxation of the stack in our DFT code, 10 runs (262 atoms): 329 to 545 s each on 16 vCPUs (AMD EPYC)."]}